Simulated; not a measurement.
{"formula": "Ti7Bi3", "space_group": "C2/m", "property": "magnetic ground state among collinear orders", "method": {"name": "r²SCAN", "program": "dft", "known_error": "On metals with no moment on V to Ni or in an f shell in our tests, it told rightly whether a magnet has a net moment or is an antiferromagnet in 4 of 7, gave moments to 7 of 18 that have no magnetic order, and made weak magnets' moments several times too large. Its competing phases and elements may have used any of our builds. Put on one zero, their energies agreed within 0.13 meV per atom in nine of ten, but about one magnetic run in fifty ended in another state."}, "notes": ["The moments are spins alone, and a site's is that within a sphere whose radius is about 0.4 of its atom's shortest bond.", "A label such as Ti1 counts that element's sites, in the structure's order.", "The values with spin–orbit coupling rest on a further run, with no atom moved and the spins started along c. All the others leave it out.", "r²SCAN can give a metal moments that are too large, or that the real one lacks, and can choose the wrong order."], "caution": "Some of these results are doubtful; see the notes after them.", "structure": {"cell": {"a": 16.044, "b": 4.036, "c": 6.28, "beta": 106.8}, "sites": [["Ti", "2a", 0, 0, 0], ["Ti", "4i", 0.1984, 0, 0.6038], ["Ti", "4i", 0.392, 0, 0.197], ["Ti", "4i", 0.4072, 0, 0.698], ["Bi", "2c", 0, 0, 0.5], ["Bi", "4i", 0.1906, 0, 0.1351]], "relaxed_in": "r²SCAN", "starting_structure": "a calculated one from the Alexandria database"}, "values": {"magnetic_order": "antiferromagnetic", "kind_of_order_is_decided_in_this_method": true, "net_moment_μB_per_formula_unit": 0.0, "site_moments_μB": {"Ti1": [0.92, -0.92], "Ti2": [0.21, -0.21], "Ti3": [0.62, -0.62], "Ti4": [0.75, -0.75]}, "with_spin_orbit": {"sizes_of_spin_moments_μB": {"Ti": {"from": 0.22, "to": 0.93}}}, "without_it_on_the_same_k_points": {"sizes_of_spin_moments_μB": {"Ti": {"from": 0.21, "to": 0.92}}}, "list_of_orders": [{"order": "the ground state's order (spins opposed in half of the Ti1–Ti4 pairs at 2.85 Å, half of the Ti2–Ti3 pairs at 2.97 Å, all of the Ti3–Ti4 pairs at 3.06 Å and half of the Ti3–Ti3 pairs at 4.95 Å)", "energy_meV_per_magnetic_atom": -5.7}, {"order": "spins opposed in half of the Ti1–Ti4 pairs at 2.85 Å, all of the Ti3–Ti4 pairs at 3.06 Å and half of the Ti3–Ti3 pairs at 4.95 Å (0.5 to 0.8 μB on only 5/7 of the Ti)", "energy_meV_per_magnetic_atom": -4.0}, {"order": "spins opposed in half of the Ti1–Ti4 pairs at 2.85 Å, none of the Ti3–Ti4 pairs at 3.06 Å and half of the Ti3–Ti3 pairs at 4.95 Å (0.4 to 0.7 μB on only 5/7 of the Ti)", "energy_meV_per_magnetic_atom": -1.0}, {"order": "parallel spins (0.4 to 0.9 μB on only 5/7 of the Ti)", "energy_meV_per_magnetic_atom": 0}, {"order": "spins opposed in all of the Ti1–Ti4 pairs at 2.85 Å, all of the Ti2–Ti3 pairs at 2.97 Å, all of the Ti3–Ti4 pairs at 3.06 Å and all of the Ti3–Ti3 pairs at 4.95 Å (0.2 to 0.8 μB on Ti)", "energy_meV_per_magnetic_atom": 2.1}]}, "ground_state": {"method": "r²SCAN", "program": "dft", "energy_above_hull_meV_per_atom": 88}, "notes_on_the_results": {"notes": ["By their coarse meshes of k-points, the list's energies can be several meV off.", "Spins are opposed in half of the Ti1–Ti4 pairs at 2.87 Å and in all of the Ti3–Ti4 pairs at 3.09 Å.", "This is the lowest state found from 30 collinear starts. The list's distances and energies, per magnetic atom, are from rougher runs with fewer k-points, on the structure relaxed from parallel spins. With the two compared states relaxed and with the full k-points, this state lies 7.5 meV per magnetic atom below parallel spins. The list leaves out further states, from −1.0 up. The atoms that count as magnetic here are 5/7 of the Ti."]}}